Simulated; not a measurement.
{"formula": "Rb3BaPu2O9", "space_group": "Cm", "property": "refractive index and optical absorption", "method": {"name": "r²SCAN by independent particles, moved to HSE06's gap, without excitons, local fields, phonons or spin–orbit coupling", "program": "dft", "known_error": "We have no test on magnets, and in our tests on 54 other crystals with direct gaps over 1.2 eV, it missed the refractive index measured below the gap by 3% on average."}, "notes": ["Spin–orbit coupling, which is left out, splits a partly filled f shell, and may change the gap and this spectrum markedly.", "The onsets share the error of HSE06's gap. We have no test on such magnets, and in our tests on four magnetic dioxides of actinides HSE06 missed the measured gap by 0.3 eV on average.", "The remaining notes are on the crystal's structure and ground state.", "A partly filled 5f shell has several states in r²SCAN, and a calculation can end in one that is up to 0.1 eV per atom above the lowest, with another gap and another ranking of the magnetic orders. An order of the 5f electrons can distort a crystal far more here than it really does: in our tests it strained a cubic one by 3.5%.", "r²SCAN puts the filled 5f levels of plutonium too high and the empty ones too low, so the real gap may be much wider than r²SCAN's, as it was by 1.5 to 2 eV in our tests of three dioxides.", "With spin–orbit coupling a gap in r²SCAN is usually too narrow, so it needn't be nearer the real one than the gap without.", "r²SCAN can choose the wrong magnetic order, or give one to a crystal that really has none."], "caution": "Some of these results are doubtful; see the notes after them.", "values": {"refractive_index_at_long_wavelengths": 2.08, "electronic_permittivity": 4.34, "refractive_index_at_589_nm": 2.2, "refractive_index_at_589_nm_by_polarisation": {"at 32° from a": 2.15, "at 32° from c": 2.22, "at 3° from b": 2.23}, "birefringence_at_long_wavelengths": 0.063, "birefringence_at_589_nm": 0.08, "abbe_number": null, "onset_of_direct_absorption_at_1_per_μm_eV": 2.48, "onset_above_band_gap_eV": 0.04, "onset_of_direct_absorption_at_10_per_μm_eV": 3.7, "direct_absorption_at_589_nm_per_μm": 0, "efficiency_of_an_ideal_solar_cell_0.5_μm_thick_by_direct_absorption_percent": 10.9}, "structure": {"cell": {"a": 10.908, "b": 6.254, "c": 7.815, "beta": 90.34}, "sites": [["Rb", "2a", 0, 0, 0], ["Rb", "2a", 0.3301, 0, 0.6625], ["Rb", "2a", 0.6649, 0, 0.33], ["Ba", "2a", 0.9991, 0, 0.4965], ["Pu", "2a", 0.3287, 0, 0.1501], ["Pu", "2a", 0.6662, 0, 0.8487], ["O", "2a", 0.1777, 0, 0.2957], ["O", "2a", 0.5209, 0, 0.9971], ["O", "2a", 0.8061, 0, 0.7033], ["O", "4b", 0.0902, 0.2796, 0.7046], ["O", "4b", 0.2525, 0.249, 0.9955], ["O", "4b", 0.4006, 0.22, 0.294]], "relaxed_in": "r²SCAN", "starting_structure": "a calculated one from the Alexandria database"}, "ground_state": {"method": "r²SCAN", "program": "dft", "energy_above_hull_meV_per_atom": 52, "magnetic_order": "antiferromagnetic"}, "notes_on_the_results": {"notes": ["Every transition is moved up by 1.66 eV, which makes the least direct gap 2.48 eV, as in HSE06. The band gap in HSE06 is 2.44 eV, and without phonons nothing is absorbed between the two.", "The transition across r²SCAN's least direct gap is forbidden or nearly so: its Kane energy 2|p|²/m is under 0.01 eV. No transition at that point up to 3.0 eV higher has a mean Kane energy of 1 eV.", "Some polarisation reaches 1 per μm at 2.48 eV, and at 2.91 eV all of them do, a spread of 0.43 eV. The first polarisation lies along b and the last at 27° from a, 90° apart. In between, the strongest absorption falls back to 1.2 per μm, at 2.83 eV.", "Up to 9 eV, the mean ε₂, smoothed by 0.1 eV, has peaks of 0.74 at 3.0 eV, 4.0 at 4.4 eV, 5.0 at 6.7 eV and 1.9 at 8.7 eV.", "The mean index rises by 0.1312 from 656 to 486 nm, for an Abbe number of 9.1, which doesn't count, since the crystal absorbs at or near those wavelengths.", "Sunlight (AM1.5G) offers 7.0 mA/cm² above the band gap of 2.44 eV, of which a film 500 nm thick on a mirror, with no reflection at its front, absorbs 5.5. With only the radiative loss of a perfect absorber with that gap, a film's efficiency would be 10.9%. That is as uncertain as the absorption near the edge.", "The shift exceeds the gap that it corrects, so the strength of the absorption near the edge is uncertain. Where that absorption is strong, the index is uncertain too, even at long wavelengths. In a magnet one shift for all transitions is crude, and those within an ion's own shell, which colour many such crystals, are missing. With Pu, spin–orbit coupling could lower the edge by anything from almost nothing to about 1.2 eV, and no value from this spectrum is corrected for that. If p, d or f levels of Pu form a band edge, spin–orbit coupling mixes them, which can brighten a weak or forbidden transition, though not one that parity forbids, and can shrink the spread between polarisations. r²SCAN misplaces the f levels of Pu, so the transitions from or to them are unreliable.", "The remaining notes are on the crystal's structure and ground state.", "The crystal's relaxation began in space group P-3m1 with 15 atoms in the primitive cell, and didn't keep that symmetry.", "The ground state's moments on plutonium are the spins alone, without the orbital moments that spin–orbit coupling brings. The real moments on plutonium, and their order, may be quite different, or they may vanish."]}, "run_times": {"this_property": ["HSE06 single point with band energies (30 atoms, 16 k-points, bands at 4 k-points, spin-polarised): 19 min on 16 vCPUs (Intel Xeon).", "HSE06 single point with band energies (30 atoms, 16 k-points, bands at 4 k-points, spin-polarised): 18 min on 32 vCPUs (Intel Xeon).", "PBEsol+U single point, 2 runs (30 atoms, 9 k-points, spin-polarised): 84 s to 2.2 min each on 4 vCPUs (Intel Xeon).", "PBEsol+U search for the lowest filling of the orbitals (30 atoms, 9 k-points, spin-polarised, light settings): 16 min on 4 vCPUs (Intel Xeon).", "HSE06 single point with band energies, with its SCF unconverged (30 atoms, 16 k-points, bands at 4 k-points, spin-polarised): 5.0 min on 32 vCPUs (Intel Xeon).", "r²SCAN single point with independent-particle optics, 2 runs (30 atoms, 72 k-points, spin-polarised): 4.5 min (1 k-point for the optics, 99 empty bands) and 55 min (164 empty bands, k·p interpolation between the k-points) on 16 vCPUs (Intel Xeon).", "Together these used 34 vCPU-hours."]}}